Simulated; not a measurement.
{"material": "amorphous SiO₂/largely crystalline HfO₂ with an oxide layer of 50% Dy and 50% Ti", "family": "dipole layers between amorphous silica and largely crystalline hafnia", "design": {"dopant": "Dy", "codopant": "Ti", "share": 50}, "added_cations_1e14_per_cm2": {"Dy": 3.63, "Ti": 3.63}, "method": "Learned potentials made this structure. NEP89 quenched the two films, and PET-MAD relaxed them, and then, with every mass set to 25 u, melted the middle of the stack at 5000 K, held it at 3200 K for 4.5 ps, cooled it to 1400 K in 9 ps and then to 100 K, and relaxed it. r²SCAN in our DFT code at 500 eV (PAW, Γ point, dipole correction) then relaxed it for up to 12 steps, towards 0.12 eV/Å. Atoms tagged 0 stayed where the potentials put them, and those tagged 2 moved as one body. The undoped stacks' and crystalline oxides' values were calculated beforehand in our DFT code, with the same PAW files. A threshold shift is the vacuum step of a blank, which is the same stack with a layer of HfO₂, less this stack's. The learned potential is poor for open 4f shells, so it melted Y in place of Dy, and only the DFT relaxation tells the two apart. There Dy is trivalent, with its 4f electrons held in the core, so their levels are left out of the gap.", "check_against_measurements": "This method missed its check: for six elements, differences between mean shifts were 0.32 V off, where 0.25 was allowed and predicting no change gives 0.44. That supports a large change's direction, and not its size. The other quantities are unchecked. Measured with Dy alone, in other stacks: about −0.25 V from a 1 nm cap, of which an unknown share reached the interface (Van Elshocht et al., Journal of Vacuum Science and Technology B 27, 209, 2009). Measured with Ti alone, in other stacks: about +0.25 V for 1 nm of its oxide (Maeng et al., Applied Physics Letters 96, 082905, 2010).", "limits": "There is no silicon channel, gate metal or fixed charge, and the layer was put at the interface by hand. The potentials have no explicit long-range electrostatics. PET-MAD's energies favour large dipoles more than r²SCAN's do, so it probably exaggerates differences between layers. The slab's free faces can set its gap. The melt's height is fixed by an assumed volume for each oxide, which the added thickness mostly repeats.", "note": "This is one small glass. Its step scatters from glass to glass by 0.6 to 1.2 V, depending on the layer, so only the mean of many is a prediction. A state's shares are as our DFT code divides it among the atoms, and another division would give other shares.", "caution": "Some of these results are doubtful; see the notes after them.", "zero_of_the_shifts": "The blank only adds HfO₂ to HfO₂, which should shift nothing, yet its vacuum step lies 0.26 ± 0.05 V from that of the stack with no layer, for an unknown cause. So the zero of these shifts is unsure by about that much, and those from the blank were mostly more negative than the measured ones. This layer's mean shift is negative from the blank and positive from the stack with no layer, so the calculation doesn't show which way it moves a threshold.", "threshold_shift_of_all_cells_V": {"mean": -0.219, "standard_error": 0.068, "cells": 127, "mean_from_the_stack_with_no_layer": 0.053}, "r2SCAN": {"vacuum_step_hafnia_less_silica_eV": -0.544, "slab_gap_eV": 3.532, "highest_filled_state_shares": {"O": 0.95, "Si": 0.0, "Hf": 0.02, "Dy": 0.02, "Ti": 0.01}, "lowest_empty_state_shares": {"O": 0.18, "Si": 0.0, "Hf": 0.04, "Dy": 0.0, "Ti": 0.77}, "threshold_shift_V": -1.041, "largest_force_left_eV_per_angstrom": 0.108, "dopants": {"Dy": {"effective_coordination_number": 4.76, "oxygen_bond_angstrom": 2.232, "share_of_its_oxygens_on_Si": 0.32, "share_of_its_oxygens_on_Hf": 0.53}, "Ti": {"effective_coordination_number": 4.31, "oxygen_bond_angstrom": 1.887, "share_of_its_oxygens_on_Si": 0.06, "share_of_its_oxygens_on_Hf": 0.72}}, "Si_O_Si_bridges": 44, "oxygens_on_one_Si": 7, "O_O_bonds": 0}, "structure_from_the_learned_potentials": {"cell_angstrom": [10.5, 10.5, 29.0], "elements": "O O Si O O O O Si O O O Si O O O Si O Si Si O O O O O O O Si O Si Si O O O Si O O Si O Si O Si O O O O Si O O Si O Si O O O O Si O O Si O O Si Si O O Si Si O Si Si O O O Hf O Hf O Hf Hf Hf Hf Hf O O O O O Hf O O O O O O O Hf O Hf O Hf O Hf O O Hf O Hf O Hf O O O Hf O O O O Hf O O O O O Hf O Hf Hf O O O Hf O Hf O O O O Hf O Hf O O O O Dy O O O Ti O O O Dy O Dy Ti Ti O O O Ti O Dy O O O", "tags": "0111011001111001111101001101100101010000011001100000110001111011000011011112221212222212111212112221222111221211112221221212112112111111222221211111111111111111111111", "positions_angstrom": [[8.967, 6.445, 8.3], [9.041, 0.801, 10.981], [0.826, 3.454, 12.046], [5.068, 6.673, 9.921], [9.405, 0.626, 8.186], [0.846, 7.918, 11.273], [9.147, 4.867, 10.334], [9.169, 3.607, 6.431], [5.308, 5.463, 5.472], [5.827, 2.938, 13.187], [9.266, 6.418, 12.325], [8.245, 5.854, 11.225], [3.363, 7.474, 11.698], [7.286, 8.563, 8.063], [1.901, 3.538, 7.712], [1.79, 0.692, 11.248], [9.692, 3.219, 12.11], [2.0, 4.345, 9.138], [9.742, 0.052, 9.669], [2.882, 9.306, 9.778], [4.008, 9.13, 7.552], [3.579, 4.71, 9.256], [6.119, 5.39, 7.904], [0.86, 5.498, 8.973], [2.991, 1.651, 10.799], [6.555, 0.197, 13.982], [3.455, 10.267, 8.548], [8.334, 6.959, 14.991], [2.34, 8.574, 11.174], [6.698, 5.622, 6.353], [3.082, 10.198, 5.39], [0.802, 0.323, 10.02], [2.336, 0.606, 7.724], [9.599, 1.595, 12.315], [7.866, 4.524, 6.006], [0.88, 1.656, 12.222], [9.377, 0.523, 6.559], [7.292, 7.122, 5.997], [1.704, 3.716, 6.11], [3.676, 7.601, 5.257], [1.979, 0.696, 6.129], [2.242, 9.921, 12.119], [5.922, 7.516, 12.378], [3.804, 6.419, 7.436], [4.608, 0.813, 9.07], [5.735, 3.988, 11.872], [5.112, 0.755, 11.894], [8.884, 2.026, 6.106], [8.414, 7.812, 8.974], [9.402, 3.874, 8.016], [4.685, 5.792, 8.628], [0.396, 0.261, 5.981], [1.446, 3.686, 10.554], [4.622, 5.15, 12.058], [2.661, 4.949, 5.547], [9.754, 5.168, 8.921], [0.123, 4.007, 5.748], [1.494, 4.112, 13.296], [5.472, 1.254, 13.417], [7.109, 4.821, 11.755], [7.774, 7.146, 10.338], [7.172, 8.71, 6.429], [10.294, 7.7, 12.54], [5.374, 2.974, 10.622], [8.358, 9.813, 6.06], [4.127, 9.036, 5.936], [3.829, 6.07, 5.854], [2.122, 2.226, 5.553], [4.811, 6.741, 11.556], [4.591, 1.544, 10.556], [5.762, 9.239, 5.763], [9.431, 8.965, 9.51], [10.41, 8.958, 16.289], [7.501, 3.154, 17.958], [5.622, 5.999, 15.182], [3.806, 9.436, 22.209], [0.304, 5.554, 23.688], [2.053, 1.599, 23.312], [3.952, 8.389, 18.282], [7.301, 4.192, 22.219], [5.584, 5.668, 19.587], [2.054, 6.851, 23.317], [9.044, 5.602, 21.737], [7.306, 7.999, 23.743], [9.041, 0.351, 21.725], [0.303, 7.997, 23.739], [3.816, 9.652, 19.949], [0.303, 4.188, 22.214], [7.269, 9.734, 20.154], [8.457, 7.019, 17.874], [4.561, 1.294, 17.575], [5.556, 8.321, 21.928], [0.403, 6.121, 16.322], [2.052, 5.601, 21.733], [0.193, 6.971, 19.566], [0.399, 8.517, 18.246], [7.301, 2.746, 23.741], [7.303, 9.437, 22.209], [9.05, 3.075, 21.925], [8.978, 5.805, 19.58], [9.052, 8.321, 21.925], [0.302, 9.436, 22.21], [7.298, 0.304, 23.683], [0.338, 4.499, 20.102], [5.824, 0.09, 16.118], [0.281, 1.724, 19.87], [9.049, 1.601, 23.311], [5.552, 3.075, 21.927], [2.021, 0.638, 19.681], [5.555, 5.603, 21.735], [4.549, 1.348, 14.753], [2.059, 9.878, 18.015], [0.3, 3.154, 18.369], [3.988, 9.522, 16.358], [3.805, 0.302, 23.682], [2.055, 3.072, 21.922], [0.304, 2.745, 23.734], [8.968, 0.535, 19.597], [5.55, 0.352, 21.723], [3.804, 7.996, 23.739], [9.153, 4.304, 18.237], [2.054, 8.322, 21.925], [7.314, 4.481, 20.022], [5.555, 6.85, 23.321], [3.566, 3.708, 16.243], [3.67, 3.187, 18.294], [5.551, 1.597, 23.312], [0.28, 3.023, 16.26], [3.769, 4.474, 20.019], [0.295, 0.304, 23.682], [5.461, 0.584, 19.599], [2.189, 7.374, 18.064], [2.041, 5.892, 19.584], [5.848, 9.646, 18.168], [1.636, 0.67, 15.428], [3.782, 1.772, 19.922], [7.3, 5.555, 23.699], [9.052, 6.852, 23.321], [3.8, 2.744, 23.741], [3.804, 4.188, 22.216], [2.05, 0.349, 21.729], [3.938, 6.939, 19.75], [3.803, 5.554, 23.691], [7.236, 7.064, 20.017], [7.302, 8.561, 13.675], [9.323, 8.922, 12.899], [2.033, 1.86, 17.969], [6.872, 1.936, 16.408], [10.124, 7.356, 15.394], [5.739, 7.072, 17.905], [9.222, 1.701, 17.873], [8.939, 9.459, 18.368], [10.031, 0.997, 15.768], [9.22, 1.176, 13.774], [1.613, 4.469, 15.496], [7.33, 8.337, 18.66], [6.938, 6.486, 16.209], [7.29, 4.682, 16.521], [0.401, 9.693, 20.006], [6.799, 8.854, 15.87], [2.86, 0.509, 16.617], [0.649, 7.273, 13.858], [5.548, 3.757, 15.466], [7.158, 1.702, 19.437], [5.541, 3.999, 18.204], [1.968, 4.464, 18.136]]}, "structure_after_r2SCAN": {"cell_angstrom": [10.5, 10.5, 29.0], "elements": "O O Si O O O O Si O O O Si O O O Si O Si Si O O O O O O O Si O Si Si O O O Si O O Si O Si O Si O O O O Si O O Si O Si O O O O Si O O Si O O Si Si O O Si Si O Si Si O O O Hf O Hf O Hf Hf Hf Hf Hf O O O O O Hf O O O O O O O Hf O Hf O Hf O Hf O O Hf O Hf O Hf O O O Hf O O O O Hf O O O O O Hf O Hf Hf O O O Hf O Hf O O O O Hf O Hf O O O O Dy O O O Ti O O O Dy O Dy Ti Ti O O O Ti O Dy O O O", "tags": "0111011001111001111101001101100101010000011001100000110001111011000011011112221212222212111212112221222111221211112221221212112112111111222221211111111111111111111111", "positions_angstrom": [[8.967, 6.445, 8.3], [9.0, 0.84, 10.899], [0.767, 3.478, 11.978], [5.056, 6.711, 9.89], [9.405, 0.626, 8.186], [0.881, 7.905, 11.151], [9.083, 4.826, 10.29], [9.169, 3.607, 6.431], [5.308, 5.463, 5.472], [5.74, 3.015, 13.113], [9.359, 6.362, 12.228], [8.246, 5.848, 11.201], [3.377, 7.529, 11.708], [7.286, 8.563, 8.063], [1.901, 3.538, 7.712], [1.766, 0.714, 11.236], [9.638, 3.239, 12.086], [1.993, 4.344, 9.128], [9.741, 0.044, 9.651], [2.896, 9.325, 9.77], [4.008, 9.13, 7.552], [3.568, 4.722, 9.256], [6.119, 5.39, 7.904], [0.86, 5.498, 8.973], [2.961, 1.679, 10.774], [6.51, 0.367, 13.896], [3.455, 10.267, 8.548], [8.249, 7.153, 14.72], [2.349, 8.603, 11.153], [6.698, 5.622, 6.353], [3.082, 10.198, 5.39], [0.794, 0.311, 10.011], [2.336, 0.606, 7.724], [9.549, 1.615, 12.238], [7.866, 4.524, 6.006], [0.826, 1.686, 12.176], [9.377, 0.523, 6.559], [7.292, 7.122, 5.997], [1.704, 3.716, 6.11], [3.676, 7.601, 5.257], [1.979, 0.696, 6.129], [2.209, 9.94, 12.104], [5.948, 7.622, 12.288], [3.804, 6.419, 7.436], [4.608, 0.813, 9.07], [5.696, 4.052, 11.806], [5.094, 0.808, 11.82], [8.884, 2.026, 6.106], [8.414, 7.812, 8.974], [9.402, 3.874, 8.016], [4.685, 5.792, 8.628], [0.396, 0.261, 5.981], [1.388, 3.639, 10.484], [4.615, 5.23, 12.02], [2.661, 4.949, 5.547], [9.754, 5.168, 8.921], [0.123, 4.007, 5.748], [1.461, 4.219, 13.154], [5.381, 1.358, 13.332], [7.088, 4.855, 11.749], [7.776, 7.15, 10.334], [7.172, 8.71, 6.429], [10.318, 7.69, 12.397], [5.333, 3.041, 10.554], [8.358, 9.813, 6.06], [4.127, 9.036, 5.936], [3.829, 6.07, 5.854], [2.122, 2.226, 5.553], [4.82, 6.816, 11.527], [4.559, 1.6, 10.506], [5.762, 9.239, 5.763], [9.435, 8.96, 9.488], [10.331, 9.19, 15.998], [7.422, 3.408, 17.708], [5.506, 6.218, 14.929], [3.718, 9.659, 21.894], [0.217, 5.778, 23.374], [1.965, 1.823, 22.997], [3.856, 8.616, 18.002], [7.214, 4.415, 21.904], [5.491, 5.899, 19.275], [1.966, 7.075, 23.002], [8.956, 5.826, 21.422], [7.218, 8.223, 23.429], [8.954, 0.575, 21.411], [0.216, 8.221, 23.425], [3.713, 9.886, 19.643], [0.216, 4.412, 21.899], [7.212, 9.947, 19.845], [8.459, 7.305, 17.603], [4.478, 1.478, 17.342], [5.469, 8.545, 21.613], [0.278, 6.38, 16.218], [1.965, 5.824, 21.419], [0.12, 7.2, 19.303], [0.305, 8.718, 17.953], [7.214, 2.97, 23.426], [7.216, 9.661, 21.894], [8.962, 3.299, 21.61], [8.908, 6.047, 19.276], [8.965, 8.545, 21.61], [0.215, 9.66, 21.896], [7.21, 0.528, 23.368], [0.266, 4.725, 19.794], [5.768, 0.266, 15.956], [0.201, 1.947, 19.573], [8.962, 1.825, 22.996], [5.464, 3.299, 21.613], [1.927, 0.842, 19.361], [5.467, 5.827, 21.42], [4.383, 1.391, 14.602], [1.95, 10.098, 17.68], [0.218, 3.387, 18.088], [3.927, 9.697, 16.118], [3.717, 0.525, 23.367], [1.968, 3.296, 21.607], [0.216, 2.968, 23.42], [8.88, 0.775, 19.304], [5.463, 0.576, 21.409], [3.716, 8.22, 23.424], [9.086, 4.551, 17.943], [1.966, 8.546, 21.61], [7.218, 4.696, 19.68], [5.468, 7.074, 23.007], [3.453, 3.881, 15.964], [3.564, 3.404, 18.016], [5.464, 1.821, 22.997], [0.219, 3.247, 15.986], [3.678, 4.702, 19.711], [0.208, 0.528, 23.367], [5.35, 0.837, 19.314], [2.108, 7.601, 17.796], [1.958, 6.118, 19.292], [5.768, 9.868, 17.916], [1.572, 0.866, 15.114], [3.67, 2.01, 19.646], [7.213, 5.778, 23.384], [8.965, 7.076, 23.006], [3.713, 2.968, 23.426], [3.716, 4.412, 21.901], [1.963, 0.573, 21.414], [3.86, 7.161, 19.464], [3.716, 5.778, 23.376], [7.156, 7.281, 19.697], [7.304, 8.786, 13.485], [9.334, 8.92, 12.668], [1.944, 2.067, 17.653], [6.738, 2.189, 16.176], [10.022, 7.549, 15.201], [5.655, 7.293, 17.624], [9.123, 1.972, 17.604], [8.854, 9.755, 18.025], [10.007, 1.156, 15.618], [9.119, 1.128, 13.657], [1.527, 4.75, 15.304], [7.27, 8.588, 18.363], [6.812, 6.758, 15.944], [7.203, 4.974, 16.311], [0.305, 9.907, 19.692], [6.744, 8.982, 15.697], [2.818, 0.731, 16.282], [0.655, 7.324, 13.741], [5.463, 4.017, 15.295], [7.06, 1.925, 19.159], [5.419, 4.218, 17.867], [1.883, 4.702, 17.825]]}, "notes_on_the_results": {"known_limit": "Where our DFT code holds a lanthanide's 4f shell in the core, it uses pslibrary's PAW files with an added f projector. That projector was set by agreement with VASP, so a repeat in VASP isn't wholly independent. "}, "run_times": ["melt and quench of 2 cells with the learned potential PET-MAD, 64 runs (166 atoms): 2,446 to 5,198 s each on 4 vCPUs (AMD EPYC, Intel Xeon).", "r²SCAN relaxation in our DFT code, 127 runs (166 atoms): 114 to 1,018 s each on 16 vCPUs (AMD EPYC, Intel Xeon).", "HSE06 single point in our DFT code, 4 runs (166 atoms): 541 to 1,932 s each on 16 vCPUs (AMD EPYC, Intel Xeon)."]}